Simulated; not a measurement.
{"formula": "La2Ti2O5S2", "space_group": "I4/mmm", "property": "point defect", "of": {"defect": "O vacancy", "site": ["O", "8g", 0, 0.5, 0.0942]}, "method": {"name": "HSE06 supercell at one k-point, with the atoms held where r²SCAN left them after a search in PBEsol, and corrected for its size", "program": "VASP 6.6.1, with our DFT code for the band gap and the permittivities, and pydefect 0.10.1 for the correction", "known_error": "Seven anion vacancies' levels were 0.5 eV from measured ones on average."}, "notes": ["The remaining notes are on the crystal's structure and ground state.", "The gap in r²SCAN is typically 20 to 30% too narrow, by our tests."], "caution": "Some of these results are doubtful; see the notes after them.", "structure": {"cell": {"a": 3.895, "c": 23.469}, "sites": [["La", "4e", 0, 0, 0.3356], ["Ti", "4e", 0, 0, 0.0763], ["O", "2a", 0, 0, 0], ["O", "8g", 0, 0.5, 0.0942], ["S", "4e", 0, 0, 0.2019]], "relaxed_in": "r²SCAN", "starting_structure": "a calculated one from the Alexandria database"}, "values": {"host_band_gap_eV": 2.07, "stable_charges": [2, 1, 0], "further_charges_may_be_stable": true, "transition_levels": [{"charges": "+2/+1", "above_valence_band_eV": 1.65, "below_conduction_band_eV": 0.42}, {"charges": "+1/0", "above_valence_band_eV": null, "below_conduction_band_eV": null}]}, "ground_state": {"method": "r²SCAN", "program": "our DFT code", "energy_above_hull_meV_per_atom": 6, "magnetic_order": "none"}, "notes_on_the_results": {"notes": ["By its imaginary polar vibration the perfect crystal would distort at 0 K, and these numbers are for the undistorted form.", "Charges from +2 to 0 were calculated, in a supercell of 99 atoms whose images lie 11.7 Å apart. There, at one mean-value k-point, away from Γ, VASP relaxed seven defect structures with PBEsol, and then, with r²SCAN, the best at each charge that the defect held. A relaxation stops, often at its first step in the second functional, once it is predicted to gain under 4 meV more in the first or 8 meV in the second, and that gain is counted. One that runs out of steps may have up to 50 meV left. The size correction (after Kumagai and Oba) uses a static permittivity taken as 25 to over 200 by axis. In our DFT code's perturbation theory with r²SCAN a polar vibration is imaginary, at 91i cm⁻¹, so the crystal has no static permittivity of its own, and that vibration is taken as real and very soft. Of two sites it is on the one that is lowest at a charge of +2, by 0.18 eV in PBEsol. Its other charges were started only there, and on another site its levels may differ.", "VASP then ran HSE06 on two of the defect's structures and on the perfect cell, with the atoms held. Those are the states that were stable in r²SCAN or might become so, and the hybrid hasn't tested any other charge. The valence-band top is the perfect cell's highest level, moved by r²SCAN's step from its k-point to the true top, and the gap of 2.1 eV is HSE06's by our DFT code.", "As the Fermi level rises through the gap, the defect's charge goes from +2 to +1, then 0. (+2/+1) lies 1.65 eV above the valence-band top and 0.42 eV below the conduction-band bottom. (+1/0) isn't settled: at a charge of 0, a further electron may well be held like the one before it, but this method can't show by how much. It isn't known whether the defect can turn negative.", "Counting from the valence-band top, the study from r²SCAN's energies, in the same gap, has (+2/+1) at 1.83 eV; (+1/0) not settled. That study's energy at a charge of +1 isn't plain r²SCAN's, whose self-interaction tends to spread a carrier. The trapped electron's energy is taken from its orbital, as calculated in the same structure without that carrier.", "At a charge of +2, its 2 nearest Ti (at first 1.99 Å away) move about 0.25 Å outwards. At a charge of +1, with one unpaired electron and 74% of the atoms' spin on one Ti, its 2 nearest Ti (at first 1.99 Å away) move about 0.2 Å outwards."]}, "run_times": {"this_property": ["Our DFT code, r²SCAN single point (11 atoms, 49 k-points): 7 s on 4 vCPUs (AMD EPYC).", "Our DFT code, HSE06 single point with band energies (11 atoms, 147 k-points, bands at 2 k-points): 83 s on 16 vCPUs (AMD EPYC).", "Our DFT code, r²SCAN single point with band energies (11 atoms, 144 k-points, bands at 4 k-points): 9 s on 4 vCPUs (AMD EPYC).", "Our DFT code, r²SCAN DFPT Γ-point phonons, permittivity and Born charges with their ground state (11 atoms, 128 k-points, further k-points of its own for the field's response): 36 s on 16 vCPUs (AMD EPYC).", "pydefect, finite-size charge corrections, 10 runs: 3 to 16 s each on 4 vCPUs (AMD EPYC), summing to 52 s.", "Its runs, timed or not, include those on the perfect crystal, and the semilocal search for the defect's structures."]}}